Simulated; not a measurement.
{"formula": "Cu2V6O15", "space_group": "P-1", "property": "surface energy and work function", "of": {"face": "(0 1 1)", "termination": "2 O, with 2 Cu at 0.27 Å beneath it as cut"}, "method": {"name": "r²SCAN on a slab", "program": "dft", "known_error": "In our r²SCAN tests on four faces of Fe and Ni, work functions were 0.25 to 1.0 eV too low, and Fe's mean surface energy matched measurement; other magnets' are untested."}, "notes": ["The slab was started in the crystal's magnetic order, and no other was tried at the face.", "The surface stress is rough: in our test on one face of a metal, it went from 0.8 to 1.9 N/m with the mesh and the thickness.", "The moments are sizes, for each element's outermost atoms, however deep those lie. Each is within a sphere whose radius is about 0.4 of its atom's shortest bond, so a change in that bond at the face changes the value by that alone.", "The cut breaks 7.8 V–O (2.08 to 2.36 Å) and 3.9 Cu–O (1.85 to 1.87 Å) bonds per nm², for the two new faces together.", "The slab's atoms weren't shaken in DFT, so any distortion that orders the orbitals at the face may have been missed. In our tests with a U on six faces whose ions have a choice of orbitals, shaking lowered two surface energies, by 12 and 23%.", "The slab is bare and stoichiometric. A learned potential (PET-OMat) chose its cut and starting positions, from which r²SCAN relaxed it. A reconstruction may have been missed, and no other thickness was tried.", "The remaining notes are on the crystal's structure and ground state.", "Without a U, r²SCAN can turn an insulating oxide or halide with moments into a metal.", "r²SCAN can give a metal moments that are too large, or that the real one lacks, and can choose the wrong order."], "caution": "Some of these results are doubtful; see the notes after them.", "values": {"surface_energy_J_per_m2": 0.41, "work_function_eV": 5.5, "tensile_surface_stress_averaged_over_directions_N_per_m": 0.2, "outer_atoms_move_out_from_slab_middle_A": {"O": 0.25}, "moment_within_spheres_of_topmost_atoms_μB": {"V": 0.08}, "their_moment_within_spheres_in_the_crystal_μB": {"V": 0.4}}, "structure": {"cell": {"a": 3.625, "b": 7.807, "c": 10.036, "alpha": 105.36, "beta": 90.42, "gamma": 103.27}, "sites": [["Cu", "2i", 0.4538, 0.0646, 0.3506], ["V", "2i", 0.1159, 0.2259, 0.1173], ["V", "2i", 0.2865, 0.5767, 0.4083], ["V", "2i", 0.3337, 0.664, 0.0935], ["O", "1a", 0, 0, 0], ["O", "2i", 0.1108, 0.1933, 0.2734], ["O", "2i", 0.188, 0.3764, 0.9564], ["O", "2i", 0.244, 0.4859, 0.5742], ["O", "2i", 0.2614, 0.5232, 0.2235], ["O", "2i", 0.3652, 0.735, 0.9165], ["O", "2i", 0.4014, 0.8006, 0.4665], ["O", "2i", 0.4352, 0.8644, 0.2043]], "relaxed_in": "r²SCAN", "starting_structure": "a calculated one from the Materials Project", "slab": {"atoms": 138, "thickness_A": 15.5, "surface_cell": {"a": 3.63, "b": 28.3, "gamma": 89.6}}}, "ground_state": {"method": "r²SCAN", "program": "dft", "energy_above_hull_meV_per_atom": 0, "magnetic_order": "ferrimagnetic", "kind_of_order_is_decided_in_this_method": false}, "notes_on_the_results": {"notes": ["In r²SCAN+U (U = 1 eV on V) the crystal is a metal. Here it's relaxed and cut without the U, which our slabs keep only for closed shells, or for magnets with a clear gap. The slab's d or f electrons may still have settled in other orbitals than the crystal's, which isn't checked directly.", "The remaining notes are on the crystal's structure and ground state.", "The magnetic order is undecided, since the lowest states are too close to rank with confidence.", "In its magnetic order, a distortion shifts atoms by up to 0.10 Å, which is averaged out in the structure that is given."]}, "run_times": {"this_property": ["The learned potential PET-OMat, first guess at the structure, which DFT may not use (46 atoms): 18 s on 4 vCPUs (AMD EPYC).", "The learned potential PET-OMat, screening and relaxations of candidate slabs, 5 runs: from 9 s (at most 96 atoms) to 18 min (at most 156 atoms, 5 faces) on 16 vCPUs (AMD EPYC), summing to 37 min.", "r²SCAN relaxation in a fixed cell, 5 runs (spin-polarised, cell with vacuum): from 8.6 min (138 atoms, 20 k-points, 7 steps) to 21 min (92 atoms, 30 k-points, 13 steps) on 16 vCPUs (AMD EPYC), summing to 67 min.", "r²SCAN single point, 8 runs (spin-polarised): from 4.8 min (46 atoms, 390 k-points) to 18 min (92 atoms, 60 k-points, cell with vacuum) on 16 vCPUs (AMD EPYC), summing to 71 min.", "r²SCAN single point with band energies (138 atoms, 24 k-points, bands at 14 k-points, spin-polarised, cell with vacuum): 12 min on 16 vCPUs (AMD EPYC).", "Together these used 50 vCPU-hours.", "These runs were for 5 cuts of its faces together."]}}